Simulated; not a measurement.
{"formula": "CrFeAs4", "space_group": "P2/m", "property": "altermagnetism and spin splitting", "method": {"name": "r²SCAN", "program": "dft", "known_error": "Its classing of a given order agreed with a second analysis for all 137 antiferromagnets in our tests, so it is as sure as the calculated order and structure."}, "notes": ["In the calculated order, spins are opposed in all of the Cr–Cr pairs at 2.98 Å and in all of the Fe–Fe pairs at 2.98 Å. The real crystal's pattern can be another.", "The remaining notes are on the crystal's structure and ground state.", "r²SCAN puts the magnetic metals Cr, Fe and Co too low in energy beside many of their compounds, so one that has been made can seem unstable, most of all where that element is among its competing phases.", "r²SCAN can give a metal moments that are too large, or that the real one lacks, and can choose the wrong order."], "values": {"is_altermagnet": false, "largest_spin_moment_within_a_sphere_μB": 2.51}, "structure": {"cell": {"a": 5.363, "b": 2.978, "c": 6.18, "beta": 89.89}, "sites": [["Cr", "1a", 0, 0, 0], ["Fe", "1h", 0.5, 0.5, 0.5], ["As", "2m", 0.1821, 0, 0.3759], ["As", "2n", 0.3356, 0.5, 0.8604]], "relaxed_in": "r²SCAN", "starting_structure": "a calculated one from the Materials Project"}, "ground_state": {"method": "r²SCAN", "program": "dft", "energy_above_hull_meV_per_atom": 28, "magnetic_order": "antiferromagnetic"}, "notes_on_the_results": {"notes": ["It isn't an altermagnet, since a translation takes one spin's atoms to the other's, which makes the two spins' bands the same at every k-point. None of the orders that were searched is one."]}}